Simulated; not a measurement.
{"formula": "Ca8Pd3Pt2", "space_group": "Cmmm", "property": "electric field gradients and quadrupole couplings", "method": {"name": "r²SCAN", "program": "our DFT code", "known_error": "These runs use's own PAW data, which differ from the ground state's."}, "notes": ["The gradients are for atoms at rest. Vzz is the tensor's principal value of largest size. A coupling is the size of eQVzz/h, for the isotope's tabulated quadrupole moment Q (Stone, IAEA, INDC(NDS)-0833, 2021). A site's number counts its element's sites in the structure's order.", "Spin–orbit coupling is left out, which can move the gradients at and beside Pt. In our tests it moved some heavy elements' by next to nothing, and Bi's in Bi₂Se₃ by over half.", "We haven't compared a gradient at Pt with measurement, so the known error doesn't cover it."], "caution": "Some of these results are doubtful; see the notes after them.", "values": {"sites": {"Ca1": {"Vzz_1e21_V_per_m2": 0.12, "asymmetry": 0.32, "isotope": "43Ca", "quadrupole_coupling_size_MHz": 0.116, "highest_NQR_line_MHz": 0.025}, "Ca2": {"Vzz_1e21_V_per_m2": 1.74, "asymmetry": 0.85, "isotope": "43Ca", "quadrupole_coupling_size_MHz": 1.72, "highest_NQR_line_MHz": 0.34}, "Ca3": {"Vzz_1e21_V_per_m2": -1.75, "asymmetry": 0.01, "isotope": "43Ca", "quadrupole_coupling_size_MHz": 1.73, "highest_NQR_line_MHz": 0.37}, "Pd1": {"Vzz_1e21_V_per_m2": 0.58, "asymmetry": 0.21, "isotope": "105Pd", "quadrupole_coupling_size_MHz": 9.23, "highest_NQR_line_MHz": 2.74}, "Pd2": {"Vzz_1e21_V_per_m2": 1.84, "asymmetry": 0.13, "isotope": "105Pd", "quadrupole_coupling_size_MHz": 29.4, "highest_NQR_line_MHz": 8.79}, "Pt": {"Vzz_1e21_V_per_m2": -2.96, "asymmetry": 0.07, "Vzz_axis": "along b"}}}, "structure": {"cell": {"a": 9.863, "b": 13.97, "c": 4.924}, "sites": [["Ca", "4i", 0, 0.1261, 0], ["Ca", "4i", 0, 0.3736, 0], ["Ca", "8q", 0.2497, 0.1261, 0.5], ["Pd", "2c", 0.5, 0, 0.5], ["Pd", "4g", 0.2554, 0, 0], ["Pt", "4j", 0, 0.2507, 0.5]], "relaxed_in": "r²SCAN", "starting_structure": "a calculated one from the Alexandria database"}, "ground_state": {"method": "r²SCAN", "program": "our DFT code", "energy_above_hull_meV_per_atom": 36, "magnetic_order": "none"}, "notes_on_the_results": {"notes": ["At Pt, a coarser mesh of k-points changes the gradient by 8%.", "By Löwdin's projections in our DFT code, Pt's d orbitals hold 9.25 electrons, and dxy + dx²−y² − (dxz + dyz)/2 − dz² is +0.01, with z along the axis of Vzz. These counts move charge from anions to cations, so they compare only between sites with like neighbours, and to about 0.03 electron. A positive imbalance makes Vzz more positive, but uneven p orbitals, which aren't counted, often outweigh it.", "The gradient at Pd1, Pd2 and Pt is what is left of large parts that cancel. In our repeats of gradients over 0.3 × 10²¹ V/m² that passed our other checks, our DFT code's and VASP's sizes differed by over a quarter at 3 of 36 sites of Pd.", "At Ca1, Ca2, Ca3, Pd1 and Pd2, a coarser mesh of k-points may change the gradient by up to a quarter, or by 0.04 × 10²¹ V/m² where it is small.", "Where the asymmetry is near 1, Vzz's sign and axis say little."]}, "run_times": {"this_property": ["Our DFT code, r²SCAN single point with electric field gradients (13 atoms, 600 k-points): 2.2 min on 4 vCPUs (Intel Xeon).", "Our DFT code, r²SCAN single point with electric field gradients on a coarser k-mesh as a check (13 atoms, 250 k-points): 84 s on 4 vCPUs (Intel Xeon).", "Our DFT code, r²SCAN single point (13 atoms, 250 k-points): 18 s on 16 vCPUs (AMD EPYC).", "Together these used 19 vCPU-minutes."]}}